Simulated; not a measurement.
{"formula": "Ca3Pd3Pt", "space_group": "Cmcm", "property": "optical response and colour of a metal", "method": {"name": "r²SCAN", "program": "dft", "known_error": "In our tests on 21 metals, its reflectance near 633 nm missed the measured one by 4 percentage points in the median, but by 19 to 28 in copper, TiN and AuAl₂, and in an earlier test by 38 in VN."}, "notes": ["The spectrum is that of independent particles, without local fields or spin–orbit coupling. The free electrons' damping isn't calculated, but taken as 0.1 eV. The transitions between bands are smeared by 0.1 eV, and their lifetimes, which would smooth peaks and dips, are left out.", "A reflectance is a flat surface's at normal incidence, and the colour is that of its mirror reflection in daylight. They and ε are means over polarisations. The film is free-standing and has that mean ε, and the sunlight is AM1.5G. The sphere is far smaller than the wavelength, and a value for a range is a mean over photon energy.", "The lowest plasmon is taken as the first energy at which ε₁ rises through zero with an ε₂ under 2, or under 5 if that zero is sharp. The strongest peak of energy loss can lie far higher. Over 8 eV ε₁ often grazes zero, so the plasmon can be many eV wide, and another zero could have counted. Its energy hasn't been tested against measurement."], "values": {"unscreened_plasma_energy_of_free_electrons_eV": 3.22, "least_unscreened_plasma_energy_over_polarisations_eV": 2.69, "polarisation_of_plasmon_and_onset": "along c", "lowest_plasmon_eV": 9.19, "interband_onset_eV": null, "reflectance_percent": {"450 nm": 47, "550 nm": 49, "633 nm": 51, "650 nm": 51}, "permittivity_at_633_nm": {"ε1": -1.5, "ε2": 16}, "interband_ε2": {"0.5 eV": 46, "0.75 eV": 28, "1 eV": 27, "1.25 eV": 19, "1.5 eV": 16, "2 eV": 15, "3 eV": 9.2, "5 eV": 5.0}, "plasmonic_quality_−ε1/ε2_at_633_nm": 0.09, "colour_CIELAB": {"L*": 76, "a*": 2, "b*": 3, "C*": 3}, "sunlight_absorbed_by_an_opaque_piece_percent": 47, "daylight_through_a_10_nm_film_percent": 33, "width_of_hyperbolic_range_eV": 0.0, "absorption_of_a_small_sphere_in_water_um2_per_um3": {"400 to 700 nm": 21, "700 to 1350 nm": 7.3}, "mean_interband_ε2_from_800_to_2500_nm": 25}, "structure": {"cell": {"a": 4.436, "b": 10.133, "c": 13.568}, "sites": [["Ca", "4c", 0, 0.0048, 0.25], ["Ca", "8f", 0, 0.2882, 0.098], ["Pd", "4c", 0, 0.7207, 0.25], ["Pd", "8f", 0, 0.4238, 0.5897], ["Pt", "4a", 0, 0, 0]], "relaxed_in": "r²SCAN", "starting_structure": "a calculated one from the Alexandria database"}, "ground_state": {"method": "r²SCAN", "program": "dft", "energy_above_hull_meV_per_atom": 72, "magnetic_order": "none"}, "notes_on_the_results": {"notes": ["The free electrons' plasma energy is 3.22 eV (2.7 along a, 2.9 along b and 4.0 along c). The plasmon is given for light polarised along c, where the crystal conducts best. With the transitions between bands, the lowest plasmon lies at 9.19 eV, where that polarisation's ε₁ rises through zero and ε₂, with the free electrons' part, is 1.3. By axis, the lowest plasmons are: 7.96 eV (a zero at 1.45 eV is too damped) along a, none under 8 eV (a zero at 0.79 eV is too damped) along b and none under 8 eV along c.", "For light polarised along c, the ε₂ of the transitions between bands is already over 1 at 0.3 eV, the lowest energy that is looked at, so no onset is given. A clear window, in which it stays under 1 just above the plasmon, is looked for only where the plasmon lies under 5 eV.", "At 633 nm, by axis, ε is −3.9 + 21i along a, 3.1 + 12i along b and −3.7 + 15i along c. Depending on the polarisation, it reflects 58% along a, 42% along b and 55% along c, a contrast of 16 points.", "The absorption of a small sphere of it in water has no strong, clear peak between 0.5 and 5 eV, but rises to 96 μm² per μm³ by 5 eV. The sphere's plasmon needs ε₁ near −3.5 and a small ε₂.", "From 1.39 eV to 4.63 eV, ε₁ is negative for one polarisation and positive for another, and that is the widest of several such stretches. But to count as hyperbolic it has to be larger in size than ε₂ in both, and no such range is 0.05 eV wide. Within that stretch it comes nearest at 2.20 eV, where ε is −5.4 + 15i along a, 3.1 + 12i along b and −3.1 + 12i along c."]}, "run_times": {"this_property": ["r²SCAN single point with independent-particle optics (14 atoms, 240 k-points, 120-point k-mesh for the optics, 261 bands, k·p interpolation between the k-points): 76 s on 16 vCPUs (Intel Xeon)."]}}